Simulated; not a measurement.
{"material": "TiN on 6H-SiC(0001)", "family": "contacts to silicon carbide", "design": {"semiconductor": "6H-SiC", "face": "(0001)", "contact": "TiN"}, "name": "TiN on 6H-SiC(0001)", "semiconductor": "6H-SiC", "semiconductor_face": "(0001)", "contact": "TiN", "contact_structure": "rock salt", "contact_space_group": "Fm-3m", "spin": "none, so any magnetic order is left out", "terminating_element": null, "segregated_element": null, "method": "Periodic cells of alternating semiconductor and contact, each with two interfaces and its own orientation of the contact, which takes the strain. The learned potential PET-MAD chose each cell's endings and arrangement. Our DFT code then relaxed all but the semiconductor's middle in r²SCAN (PAW, 480 eV). A barrier joins r²SCAN's Fermi level to the bulk's HSE06 band edges through the electrostatic potential in that middle, with spin–orbit coupling in the valence edge. It is the named face's, and the interface energy is the mean of that face's and the opposite one's. The interface energy is against the bulk semiconductor and the strained contact, whose strain energy is the learned potential's, at the chemical potentials given, and against the pure element for any added atoms. A relaxation has settled once its forces are under 0.12 eV/Å and the next step promises under 0.03 eV, or once they are under 0.35 eV/Å and two steps have gained under 0.03 eV.", "check_against_measurements": {"summary": "This method failed its comparison with measurements on such contacts. Against 8 published barriers of cleanly laid or reacted contacts on bare 6H-SiC, it was 0.39 eV off (root mean square), and 0.18 eV too high on average. Seven more, on oxygen-covered 3C-SiC, were 0.71 eV too low. Over all 15, the difference between two contacts was 0.51 eV off, which is worse than the 0.41 eV of predicting none, and had the right sign in only 12 of 23 pairs that differ by 0.2 eV or more. Most compounds, and interface energies, are unchecked. The calculated gaps are 0.11 to 0.14 eV under the measured ones in Hara's thesis (Kyoto University). So these values are this method's, and aren't known to be a real contact's.", "properties": {}}, "notes": ["with one cell, the barrier is that of the arrangement found, and another search could give a different one", "on this polar face the barrier is rough, as the potential's slope in the semiconductor's middle is followed in a straight line to the face", "every interface is clean and at 0 K; the search lets the outer 3 to 4 Å of each crystal mix, which for a reactive metal can take up most or all of the contact, as that may be only 11 Å thick", "the search is short and can miss the lowest arrangement, and the barriers have no image lowering or band bending", "the k-mesh is shifted to leave out the zone's centre, so states at a band's very edge aren't sampled; a negative barrier means that the Fermi level lies in the band, and its size is rough", "VASP supplied the band edges' small steps from the k-mesh to the true extrema, and the spin–orbit shift", "the search could add or remove outer atoms, so the element that meets the contact needn't be the one that usually ends this face"], "electron_barrier_eV": 1.45, "hole_barrier_eV": 1.46, "hse06_band_gap_eV": 2.91, "interface_energy_J_per_m2": 1.08, "values_are": "means over the cells", "cells_without_a_result": 0, "barrier_standard_error_eV": 0.27, "barrier_standard_error_is": "from the 0.27 eV by which such a contact's cells usually scatter", "chemical_potentials_against_the_elements_eV": {"Si": -0.36, "C": -0.36, "Ti": -1.95, "N": -1.95}, "cells": [{"contact_face": "(111)", "contact_strains_percent": [2.8, 2.8], "area_angstrom2": 24.6, "formula": "C27N18Si27Ti18", "electron_barrier_eV": 1.45, "hole_barrier_eV": 1.46, "interface_energy_J_per_m2": 1.08, "rough_electron_barrier_at_the_opposite_face_eV": 0.46, "k_mesh": [6, 6, 1], "largest_force_eV_per_angstrom": 0.046, "relaxation_settled": true, "thickest_mixed_layer_angstrom": 0.0, "contact_atoms": 36, "contact_atoms_over_3.6_angstrom_from_the_semiconductors": 24, "structure_from_the_learned_potential": {"lattice_angstrom": [[0.0, 5.329, 0.0], [-4.615, -2.664, 0.0], [1.539, 2.666, 37.252]], "species": ["Ti", "Ti", "Ti", "N", "N", "N", "Ti", "Ti", "Ti", "C", "C", "C", "Si", "Si", "Si", "C", "C", "C", "Si", "Si", "Si", "C", "C", "C", "Si", "Si", "Si", "C", "C", "C", "Si", "Si", "Si", "C", "C", "C", "Si", "Si", "Si", "C", "C", "C", "Si", "Si", "Si", "C", "C", "C", "Si", "Si", "Si", "C", "C", "C", "Si", "Si", "Si", "C", "C", "C", "Si", "Si", "Si", "N", "N", "N", "Ti", "Ti", "Ti", "N", "N", "N", "Ti", "Ti", "Ti", "N", "N", "N", "Ti", "Ti", "Ti", "N", "N", "N", "Ti", "Ti", "Ti", "N", "N", "N"], "cartesian_positions_angstrom": [[-0.001, 1.772, -14.427], [-1.539, -0.893, -14.427], [-3.078, 1.772, -14.427], [0.001, 3.546, -13.254], [-1.537, 0.882, -13.254], [-3.075, 3.546, -13.254], [-1.537, 2.658, -12.06], [-3.076, -0.007, -12.06], [0.001, -0.007, -12.06], [-1.539, 0.887, -10.4], [-3.078, 3.551, -10.4], [-4.616, 0.887, -10.401], [-1.539, 4.44, -9.747], [-3.077, 1.776, -9.746], [-4.615, -0.888, -9.746], [-4.616, -0.889, -7.868], [-3.076, 1.775, -7.868], [-1.54, -0.889, -7.869], [-4.616, -2.666, -7.23], [-1.539, 2.664, -7.228], [-3.077, -0.002, -7.228], [-3.078, -0.001, -5.347], [-0.001, -0.001, -5.348], [-1.539, 2.664, -5.347], [-0.0, 1.776, -4.714], [-1.539, 4.44, -4.714], [-3.077, 1.776, -4.714], [0.0, 1.776, -2.831], [-1.538, 4.441, -2.831], [-3.077, 1.776, -2.831], [-1.538, 0.888, -2.204], [-3.077, -1.776, -2.204], [0.0, 3.553, -2.204], [-1.538, 0.888, -0.317], [-3.077, -1.776, -0.317], [0.0, 3.553, -0.317], [-3.077, 0.0, 0.314], [0.0, 0.0, 0.314], [-1.538, 2.664, 0.314], [-3.077, 0.0, 2.206], [0.0, 0.0, 2.206], [-1.538, 2.664, 2.206], [-1.538, 0.888, 2.831], [-3.077, -1.776, 2.831], [0.0, 3.553, 2.831], [-1.538, 0.889, 4.718], [-3.076, -1.775, 4.718], [-0.001, 3.554, 4.718], [0.0, 1.777, 5.348], [-1.538, 4.442, 5.348], [-3.077, 1.777, 5.347], [-1.54, 4.443, 7.238], [-4.615, -0.887, 7.236], [-3.077, 1.779, 7.235], [-1.539, 2.666, 7.867], [-3.078, 0.003, 7.868], [-4.615, 2.666, 7.869], [-1.539, 2.668, 9.761], [-3.077, 0.003, 9.762], [-4.616, 2.667, 9.763], [-1.538, 4.444, 10.385], [-4.615, -0.885, 10.385], [-3.076, 1.779, 10.384], [-1.538, 4.445, 12.121], [-4.614, -0.884, 12.121], [-3.076, 1.78, 12.121], [-1.537, 0.892, 13.186], [-4.614, 0.892, 13.186], [-3.076, 3.556, 13.186], [-3.075, 0.002, 14.415], [-4.613, 2.667, 14.415], [-1.536, 2.667, 14.415], [-4.615, -0.887, 15.621], [-1.538, 4.442, 15.621], [-3.076, 1.778, 15.621], [-3.074, 3.553, 16.816], [-4.613, 0.888, 16.816], [-1.536, 0.888, 16.816], [-1.538, 2.664, 18.005], [-3.076, -0.0, 18.005], [-4.614, 2.664, 18.005], [-4.612, -0.889, 19.214], [-1.536, 4.44, 19.214], [-3.074, 1.775, 19.214], [-3.076, 3.551, 20.404], [-4.615, 0.887, 20.404], [-1.538, 0.887, 20.404], [-1.535, 2.662, 21.612], [-3.074, -0.002, 21.612], [-4.612, 2.662, 21.612]]}, "structure_relaxed_in_r2scan": {"lattice_angstrom": [[0.0, 5.329, 0.0], [-4.615, -2.664, 0.0], [1.537, 2.666, 37.229]], "species": ["Ti", "Ti", "Ti", "N", "N", "N", "Ti", "Ti", "Ti", "C", "C", "C", "Si", "Si", "Si", "C", "C", "C", "Si", "Si", "Si", "C", "C", "C", "Si", "Si", "Si", "C", "C", "C", "Si", "Si", "Si", "C", "C", "C", "Si", "Si", "Si", "C", "C", "C", "Si", "Si", "Si", "C", "C", "C", "Si", "Si", "Si", "C", "C", "C", "Si", "Si", "Si", "C", "C", "C", "Si", "Si", "Si", "N", "N", "N", "Ti", "Ti", "Ti", "N", "N", "N", "Ti", "Ti", "Ti", "N", "N", "N", "Ti", "Ti", "Ti", "N", "N", "N", "Ti", "Ti", "Ti", "N", "N", "N"], "cartesian_positions_angstrom": [[0.003, 1.774, -14.415], [-1.536, -0.891, -14.415], [-3.074, 1.774, -14.415], [-0.0, 3.552, -13.234], [-1.539, 0.888, -13.234], [-3.077, 3.552, -13.234], [-1.541, 2.666, -12.029], [-3.08, 0.001, -12.029], [-0.003, 0.001, -12.029], [-1.538, 0.888, -10.389], [-3.077, 3.553, -10.389], [-4.615, 0.888, -10.389], [-1.539, 4.441, -9.752], [-3.077, 1.776, -9.752], [-4.615, -0.888, -9.752], [-4.616, -0.887, -7.867], [-3.077, 1.776, -7.867], [-1.538, -0.887, -7.868], [-4.616, -2.664, -7.234], [-1.539, 2.666, -7.234], [-3.077, -0.0, -7.234], [-3.076, -0.001, -5.344], [0.001, -0.001, -5.344], [-1.538, 2.663, -5.344], [0.0, 1.775, -4.715], [-1.537, 4.44, -4.715], [-3.076, 1.775, -4.715], [0.0, 1.776, -2.831], [-1.538, 4.441, -2.831], [-3.077, 1.776, -2.831], [-1.538, 0.888, -2.204], [-3.077, -1.776, -2.204], [0.0, 3.553, -2.204], [-1.538, 0.888, -0.317], [-3.077, -1.776, -0.317], [0.0, 3.553, -0.317], [-3.077, 0.0, 0.314], [0.0, 0.0, 0.314], [-1.538, 2.664, 0.314], [-3.077, 0.0, 2.206], [0.0, 0.0, 2.206], [-1.538, 2.664, 2.206], [-1.538, 0.888, 2.831], [-3.077, -1.776, 2.831], [0.0, 3.553, 2.831], [-1.539, 0.888, 4.714], [-3.077, -1.776, 4.715], [-0.001, 3.553, 4.714], [-0.0, 1.776, 5.345], [-1.539, 4.441, 5.345], [-3.077, 1.776, 5.345], [-1.538, 4.439, 7.228], [-4.614, -0.889, 7.228], [-3.077, 1.776, 7.228], [-1.538, 2.662, 7.864], [-3.076, -0.0, 7.864], [-4.616, 2.664, 7.864], [-1.538, 2.665, 9.753], [-3.076, -0.001, 9.753], [-4.614, 2.664, 9.753], [-1.537, 4.441, 10.376], [-4.615, -0.889, 10.376], [-3.075, 1.776, 10.376], [-1.538, 4.441, 12.118], [-4.615, -0.888, 12.118], [-3.076, 1.776, 12.118], [-1.54, 0.889, 13.184], [-4.616, 0.889, 13.184], [-3.078, 3.554, 13.184], [-3.077, 0.0, 14.4], [-4.615, 2.664, 14.4], [-1.538, 2.665, 14.4], [-4.612, -0.89, 15.592], [-1.536, 4.439, 15.592], [-3.074, 1.775, 15.592], [-3.079, 3.554, 16.814], [-4.617, 0.889, 16.814], [-1.54, 0.889, 16.814], [-1.546, 2.669, 18.013], [-3.085, 0.004, 18.013], [-4.623, 2.669, 18.013], [-4.618, -0.887, 19.2], [-1.541, 4.442, 19.2], [-3.079, 1.778, 19.2], [-3.076, 3.552, 20.392], [-4.615, 0.888, 20.392], [-1.538, 0.888, 20.392], [-1.538, 2.664, 21.622], [-3.077, -0.0, 21.622], [-4.615, 2.664, 21.622]]}}], "run_times": ["structure search with the learned potential PET-MAD, 2 runs (90 to 209 atoms): 600 to 944 s each on 16 vCPUs (AMD EPYC).", "r²SCAN relaxation in our DFT code (90 atoms): 104 s on 16 vCPUs (AMD EPYC).", "r²SCAN single point in our DFT code (90 atoms): 125 s on 16 vCPUs (AMD EPYC)."]}